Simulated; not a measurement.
{"material": "amorphous SiO₂/largely crystalline HfO₂ with an oxide layer of 50% In and 50% Sn", "family": "dipole layers between amorphous silica and largely crystalline hafnia", "design": {"dopant": "Sn", "codopant": "In", "share": 50}, "added_cations_1e14_per_cm2": {"In": 3.63, "Sn": 3.63}, "method": "Learned potentials made this structure. NEP89 quenched the two films, and PET-MAD relaxed them, and then, with every mass set to 25 u, melted the middle of the stack at 5000 K, held it at 3200 K for 4.5 ps, cooled it to 1400 K in 9 ps and then to 100 K, and relaxed it. r²SCAN at 500 eV (PAW, Γ point, dipole correction) then relaxed it for up to 12 steps, towards 0.12 eV/Å. Atoms tagged 0 stayed where the potentials put them, and those tagged 2 moved as one body. The undoped stacks' and crystalline oxides' values were calculated beforehand in the DFT code, with the same PAW files. A threshold shift is the vacuum step of a blank, which is the same stack with a layer of HfO₂, less this stack's.", "check_against_measurements": "This method missed its check: for six elements, differences between mean shifts were 0.32 V off, where 0.25 was allowed and predicting no change gives 0.44. That supports a large change's direction, and not its size. The other quantities are unchecked. No measured shift was compared for In. No measured shift was compared for Sn.", "limits": "There is no silicon channel, gate metal or fixed charge, and the layer was put at the interface by hand. The potentials have no explicit long-range electrostatics. PET-MAD's energies favour large dipoles more than r²SCAN's do, so it probably exaggerates differences between layers. The slab's free faces can set its gap. The melt's height is fixed by an assumed volume for each oxide, which the added thickness mostly repeats.", "note": "This is one small glass. Its step scatters from glass to glass by 0.6 to 1.2 V, depending on the layer, so only the mean of many is a prediction. A state's shares are as the DFT code divides it among the atoms, and another division would give other shares.", "zero_of_the_shifts": "The blank only adds HfO₂ to HfO₂, which should shift nothing, yet its vacuum step lies 0.26 ± 0.05 V from that of the stack with no layer, for an unknown cause. So the zero of these shifts is unsure by about that much, and those from the blank were mostly more negative than the measured ones. This layer's mean shift is negative from the blank and positive from the stack with no layer, so the calculation doesn't show which way it moves a threshold.", "threshold_shift_of_all_cells_V": {"mean": -0.106, "standard_error": 0.069, "cells": 125, "mean_from_the_stack_with_no_layer": 0.149}, "r2SCAN": {"vacuum_step_hafnia_less_silica_eV": -1.635, "slab_gap_eV": 2.656, "highest_filled_state_shares": {"Si": 0.0, "O": 0.94, "Hf": 0.04, "In": 0.02, "Sn": 0.0}, "lowest_empty_state_shares": {"Si": 0.04, "O": 0.56, "Hf": 0.01, "In": 0.18, "Sn": 0.2}, "threshold_shift_V": 0.109, "largest_force_left_eV_per_angstrom": 0.087, "dopants": {"In": {"effective_coordination_number": 4.29, "oxygen_bond_angstrom": 2.096, "share_of_its_oxygens_on_Si": 0.44, "share_of_its_oxygens_on_Hf": 0.38}, "Sn": {"effective_coordination_number": 4.11, "oxygen_bond_angstrom": 1.96, "share_of_its_oxygens_on_Si": 0.6, "share_of_its_oxygens_on_Hf": 0.07}}, "Si_O_Si_bridges": 39, "oxygens_on_one_Si": 18, "O_O_bonds": 0}, "structure_from_the_learned_potentials": {"cell_angstrom": [10.5, 10.5, 30.0], "elements": "Si Si O O Si O Si O Si Si O O O O O O Si O O Si O O Si O O O O O Si O O O O Si O O Si Si O O Si O Si Si O O Si Si O O O O O O Si O O O O O O O Si O O Si O Si Si O O Si O O O Hf Hf O Hf Hf O Hf Hf O O O O O O Hf O O O O O O O O O Hf Hf O O O Hf Hf O O O Hf O O O O Hf O Hf O O Hf Hf O Hf Hf Hf Hf O O O O O Hf O Hf O O O O O Hf O O O Hf O In O O O O O O Sn O O In In In O O O Sn O Sn O Sn", "tags": "1010111100011110001000011011000000011001111000111010100111000110000100011122122211121221221112212221211211121222212111221211212111222211212111221111111111111111111111", "positions_angstrom": [[10.044, 5.092, 11.246], [3.743, 7.962, 6.535], [8.134, 7.649, 18.294], [6.683, 7.696, 8.43], [6.945, 5.149, 12.062], [1.334, 7.964, 9.8], [5.789, 9.679, 12.448], [2.706, 5.63, 9.579], [7.82, 4.75, 7.588], [2.595, 2.684, 7.864], [5.491, 1.182, 6.701], [2.229, 10.129, 12.066], [9.57, 7.199, 16.118], [8.448, 9.623, 16.259], [5.842, 9.83, 10.831], [7.615, 5.301, 9.106], [2.109, 6.927, 8.844], [10.08, 1.79, 8.701], [6.367, 6.286, 10.967], [6.416, 6.373, 9.314], [4.412, 10.348, 8.663], [3.906, 3.559, 8.183], [4.159, 0.345, 7.127], [9.788, 0.327, 13.65], [6.872, 8.625, 13.181], [9.396, 4.462, 7.424], [6.332, 3.62, 11.987], [4.399, 8.822, 12.83], [6.806, 7.455, 6.818], [1.114, 6.364, 7.712], [6.284, 1.548, 9.198], [2.072, 2.208, 9.3], [2.573, 7.153, 5.683], [4.028, 4.717, 9.304], [5.128, 5.672, 8.651], [0.006, 3.883, 10.239], [10.203, 7.93, 9.906], [6.64, 1.864, 7.632], [7.368, 5.939, 6.562], [3.843, 3.14, 13.012], [8.272, 8.01, 16.69], [6.435, 5.705, 13.538], [4.735, 1.414, 17.152], [9.496, 8.738, 6.89], [3.752, 9.564, 6.235], [1.523, 3.654, 7.191], [2.852, 9.307, 13.3], [0.51, 2.38, 9.867], [4.261, 4.136, 10.739], [0.493, 5.216, 5.495], [2.795, 7.755, 19.35], [6.892, 3.44, 7.355], [8.564, 4.925, 11.972], [9.544, 8.254, 8.451], [1.056, 6.641, 6.12], [9.835, 6.436, 10.36], [9.764, 9.017, 11.024], [0.221, 1.507, 11.152], [3.296, 7.754, 8.099], [2.926, 1.389, 6.974], [8.011, 1.134, 7.235], [5.426, 1.132, 18.646], [4.818, 3.015, 11.756], [10.473, 7.84, 5.938], [5.292, 7.533, 6.202], [9.605, 1.288, 7.207], [10.063, 10.273, 6.825], [5.236, 0.551, 9.919], [0.107, 3.94, 6.487], [7.954, 8.522, 6.348], [10.096, 2.412, 6.098], [3.61, 9.485, 15.951], [2.843, 0.107, 19.469], [0.635, 2.434, 20.681], [1.93, 4.045, 22.688], [8.649, 0.544, 24.07], [7.1, 2.237, 19.218], [4.648, 7.55, 22.495], [3.402, 0.546, 24.08], [6.063, 2.296, 22.969], [4.195, 7.969, 15.462], [1.521, 9.195, 18.825], [2.013, 2.087, 19.032], [9.9, 4.049, 22.484], [5.706, 2.403, 16.371], [9.899, 0.547, 22.488], [4.698, 2.3, 24.446], [0.566, 9.28, 20.774], [4.648, 0.55, 22.492], [0.816, 5.796, 22.97], [0.323, 0.47, 18.794], [5.366, 7.059, 18.599], [7.807, 5.248, 17.1], [9.897, 7.548, 22.485], [1.929, 7.548, 22.69], [4.783, 10.373, 16.568], [9.947, 2.299, 24.444], [7.507, 9.297, 24.494], [7.506, 5.792, 24.499], [6.908, 5.917, 18.835], [6.063, 9.296, 22.972], [1.446, 5.938, 16.981], [0.445, 1.508, 16.38], [2.256, 2.297, 24.505], [9.5, 7.564, 20.344], [9.503, 0.361, 20.433], [3.349, 2.292, 20.539], [2.257, 9.297, 24.504], [3.308, 5.74, 20.618], [3.401, 7.547, 24.081], [7.178, 0.546, 22.678], [4.648, 4.054, 22.494], [1.928, 0.547, 22.691], [5.357, 9.276, 20.785], [0.816, 2.296, 22.973], [5.83, 2.245, 20.902], [1.785, 5.861, 19.157], [5.853, 5.825, 20.835], [9.948, 9.293, 24.444], [8.652, 7.543, 24.071], [9.779, 4.024, 20.404], [7.505, 2.294, 24.493], [4.545, 0.587, 20.416], [4.541, 7.413, 20.342], [0.815, 9.296, 22.973], [9.939, 5.368, 16.841], [7.179, 4.047, 22.679], [0.553, 5.769, 20.835], [1.806, 8.169, 13.725], [2.337, 9.027, 16.857], [7.175, 7.544, 22.686], [3.401, 4.046, 24.081], [9.947, 5.794, 24.441], [8.651, 4.044, 24.069], [0.09, 4.501, 18.612], [0.292, 7.532, 18.804], [4.698, 5.797, 24.456], [8.082, 0.456, 18.958], [2.255, 5.797, 24.501], [4.397, 4.067, 20.329], [6.915, 7.604, 15.906], [8.506, 9.179, 20.748], [4.7, 9.299, 24.45], [6.061, 5.794, 22.977], [1.167, 2.636, 13.495], [9.253, 0.849, 17.27], [8.429, 2.792, 17.823], [3.131, 10.246, 14.6], [3.057, 5.553, 14.363], [3.218, 1.847, 17.424], [5.97, 4.034, 18.939], [6.161, 0.511, 13.266], [2.214, 4.254, 13.227], [8.295, 1.812, 15.169], [8.552, 2.403, 20.608], [7.428, 3.466, 16.112], [7.814, 10.423, 14.362], [2.117, 7.038, 15.411], [8.5, 5.716, 20.167], [2.735, 4.048, 18.932], [0.749, 5.27, 12.319], [10.258, 2.228, 14.719], [9.687, 4.112, 15.363], [5.787, 7.363, 14.358], [4.612, 1.552, 11.047], [0.296, 10.32, 12.039]]}, "structure_after_r2SCAN": {"cell_angstrom": [10.5, 10.5, 30.0], "elements": "Si Si O O Si O Si O Si Si O O O O O O Si O O Si O O Si O O O O O Si O O O O Si O O Si Si O O Si O Si Si O O Si Si O O O O O O Si O O O O O O O Si O O Si O Si Si O O Si O O O Hf Hf O Hf Hf O Hf Hf O O O O O O Hf O O O O O O O O O Hf Hf O O O Hf Hf O O O Hf O O O O Hf O Hf O O Hf Hf O Hf Hf Hf Hf O O O O O Hf O Hf O O O O O Hf O O O Hf O In O O O O O O Sn O O In In In O O O Sn O Sn O Sn", "tags": "1010111100011110001000011011000000011001111000111010100111000110000100011122122211121221221112212221211211121222212111221211212111222211212111221111111111111111111111", "positions_angstrom": [[10.085, 5.056, 11.251], [3.743, 7.962, 6.535], [8.386, 7.405, 18.2], [6.683, 7.696, 8.43], [6.977, 5.071, 11.994], [1.342, 7.977, 9.789], [5.813, 9.595, 12.425], [2.709, 5.634, 9.576], [7.82, 4.75, 7.588], [2.595, 2.684, 7.864], [5.491, 1.182, 6.701], [2.24, 10.031, 12.106], [9.86, 7.003, 16.082], [8.535, 9.405, 16.172], [5.898, 9.805, 10.81], [7.615, 5.301, 9.106], [2.109, 6.927, 8.844], [10.08, 1.79, 8.701], [6.383, 6.268, 10.966], [6.416, 6.373, 9.314], [4.412, 10.348, 8.663], [3.906, 3.559, 8.183], [4.159, 0.345, 7.127], [9.833, 0.201, 13.624], [6.922, 8.549, 13.151], [9.396, 4.462, 7.424], [6.367, 3.554, 11.853], [4.427, 8.749, 12.748], [6.806, 7.455, 6.818], [1.114, 6.364, 7.712], [6.284, 1.548, 9.198], [2.072, 2.208, 9.3], [2.573, 7.153, 5.683], [4.028, 4.717, 9.304], [5.128, 5.672, 8.651], [0.012, 3.898, 10.176], [10.212, 7.932, 9.904], [6.64, 1.864, 7.632], [7.368, 5.939, 6.562], [3.929, 3.096, 13.023], [8.501, 7.767, 16.595], [6.458, 5.557, 13.487], [4.877, 1.199, 17.176], [9.496, 8.738, 6.89], [3.752, 9.564, 6.235], [1.523, 3.654, 7.191], [2.907, 9.181, 13.3], [0.516, 2.391, 9.853], [4.231, 4.099, 10.729], [0.493, 5.216, 5.495], [3.107, 7.538, 19.414], [6.892, 3.44, 7.355], [8.593, 4.869, 11.936], [9.544, 8.254, 8.451], [1.056, 6.641, 6.12], [9.889, 6.449, 10.43], [9.77, 9.06, 10.974], [0.238, 1.524, 11.148], [3.296, 7.754, 8.099], [2.926, 1.389, 6.974], [8.011, 1.134, 7.235], [5.655, 0.944, 18.641], [4.834, 2.975, 11.719], [10.473, 7.84, 5.938], [5.292, 7.533, 6.202], [9.605, 1.288, 7.207], [10.063, 10.273, 6.825], [5.259, 0.523, 9.917], [0.107, 3.94, 6.487], [7.954, 8.522, 6.348], [10.096, 2.412, 6.098], [3.795, 9.297, 15.929], [3.142, -0.126, 19.616], [0.938, 2.204, 20.792], [2.263, 3.818, 22.755], [8.983, 0.316, 24.137], [7.385, 1.984, 19.212], [4.981, 7.322, 22.562], [3.736, 0.319, 24.147], [6.397, 2.068, 23.036], [4.389, 7.808, 15.414], [1.842, 8.98, 18.884], [2.317, 1.869, 19.206], [10.234, 3.821, 22.551], [5.697, 2.258, 16.323], [10.233, 0.319, 22.555], [5.032, 2.072, 24.513], [0.877, 9.079, 20.847], [4.982, 0.322, 22.559], [1.15, 5.569, 23.037], [0.62, 0.262, 18.843], [5.673, 6.822, 18.655], [8.135, 4.933, 17.143], [10.231, 7.32, 22.552], [2.262, 7.32, 22.757], [4.977, 10.176, 16.556], [10.28, 2.071, 24.511], [7.84, 9.07, 24.561], [7.84, 5.564, 24.566], [7.239, 5.712, 18.864], [6.397, 9.069, 23.039], [1.729, 5.803, 17.118], [0.518, 1.084, 16.212], [2.59, 2.069, 24.572], [9.854, 7.353, 20.466], [9.818, 0.14, 20.505], [3.698, 2.075, 20.648], [2.591, 9.069, 24.571], [3.644, 5.521, 20.67], [3.735, 7.319, 24.149], [7.512, 0.318, 22.745], [4.982, 3.826, 22.561], [2.262, 0.319, 22.759], [5.687, 9.049, 20.845], [1.149, 2.068, 23.04], [6.184, 1.984, 20.944], [2.11, 5.642, 19.205], [6.185, 5.598, 20.884], [10.281, 9.065, 24.511], [8.986, 7.315, 24.138], [10.092, 3.846, 20.481], [7.839, 2.066, 24.56], [4.88, 0.353, 20.48], [4.863, 7.191, 20.396], [1.148, 9.068, 23.04], [10.244, 5.162, 16.894], [7.512, 3.819, 22.746], [0.888, 5.557, 20.898], [1.922, 8.003, 13.744], [2.565, 8.821, 16.895], [7.509, 7.316, 22.753], [3.735, 3.818, 24.148], [10.281, 5.566, 24.508], [8.985, 3.816, 24.136], [0.367, 4.228, 18.666], [0.58, 7.359, 18.89], [5.032, 5.569, 24.523], [8.364, 0.188, 19.069], [2.589, 5.569, 24.568], [4.737, 3.855, 20.394], [7.172, 7.227, 15.84], [8.829, 8.947, 20.827], [5.034, 9.071, 24.517], [6.395, 5.566, 23.044], [1.294, 2.374, 13.463], [9.504, 0.438, 17.328], [8.526, 2.327, 17.605], [3.243, 10.077, 14.625], [3.025, 5.337, 14.474], [3.35, 1.551, 17.502], [6.308, 3.81, 18.969], [6.175, 0.417, 13.269], [2.223, 4.072, 13.296], [8.334, 1.972, 14.794], [8.876, 2.243, 20.54], [7.432, 3.269, 16.125], [7.872, 10.438, 14.321], [2.176, 6.902, 15.443], [8.827, 5.526, 20.21], [3.055, 3.812, 19.029], [0.772, 5.099, 12.355], [10.362, 2.074, 14.701], [10.331, 3.98, 15.408], [5.976, 7.234, 14.333], [4.603, 1.506, 11.036], [0.337, 10.322, 11.996]]}, "run_times": ["melt and quench of 2 cells with the learned potential PET-MAD, 64 runs (166 atoms): 2,500 to 6,075 s each on 4 vCPUs (AMD EPYC, Intel Xeon).", "r²SCAN relaxation, 127 runs (166 atoms): 131 to 1,155 s each on 16 vCPUs (AMD EPYC, Intel Xeon).", "HSE06 single point, 4 runs (166 atoms): 437 to 1,219 s each on 16 vCPUs (AMD EPYC, Intel Xeon)."]}